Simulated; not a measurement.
{"formula": "In2CrSbO8", "space_group": "Cmmm", "property": "lattice thermal conductivity", "of": {"temperature_K": 300}, "method": {"name": "harmonic phonons by finite displacements in r²SCAN+U", "program": "Our DFT code for the forces and phonopy 4.13 for the interpolation, with our own scripts for the force constants and sums", "known_error": "In our tests of r²SCAN, 11 of 136 crystals with a measured structure had an imaginary mode, and in 7 crystals whose lowest mode was at 20i to 73i cm⁻¹, VASP's lay within 9 cm⁻¹ of it."}, "notes": ["Wavevectors q are in the reciprocal axes of the conventional cell.", "The values leave out spin–orbit coupling.", "The remaining notes are on the crystal's structure and ground state.", "r²SCAN+U can choose the wrong magnetic order, or give one to a crystal that really has none."], "caution": "Some of these results are doubtful; see the notes after them.", "values": {"conductivity_W_per_m_K": null}, "structure": {"cell": {"a": 6.588, "b": 6.792, "c": 6.256}, "sites": [["In", "4k", 0, 0, 0.2456], ["Cr", "2b", 0.5, 0, 0], ["Sb", "2c", 0.5, 0, 0.5], ["O", "4g", 0.229, 0, 0], ["O", "4h", 0.2069, 0, 0.5], ["O", "8n", 0, 0.3187, 0.2413]], "relaxed_in": "r²SCAN+U (U = 1 eV on Cr)", "starting_structure": "a calculated one from the Alexandria database"}, "ground_state": {"method": "r²SCAN+U", "program": "our DFT code", "energy_above_hull_meV_per_atom": 103, "magnetic_order": "antiferromagnetic", "kind_of_order_is_decided_in_this_method": false}, "notes_on_the_results": {"notes": ["No conductivity was calculated, since the Boltzmann equation needs every phonon to be real.", "There are imaginary modes at 1 of the 6 wavevectors that were calculated. The lowest calculated mode is 47i cm⁻¹ at the zone-boundary point q = (1, 0, 0). It has 56% of its kinetic energy on Sb and 39% on Cr, and moves the atoms mostly along c. Cr moves furthest. So the crystal would distort at 0 K, unless zero-point motion prevents it. Heat can make such a structure stable, which harmonic phonons can't show.", "The remaining notes are on the crystal's structure and ground state.", "The magnetic order is undecided, since the lowest states are too close to rank with confidence.", "The gap depends on the order: in r²SCAN+U and on the same k-points, another state, with a net moment of 1.0 μB per formula unit, has a gap that is 0.26 eV narrower.", "In our tests on oxides of tetravalent or pentavalent Cr, so narrow a gap in r²SCAN with a U was typically a quarter of HSE06's. So it may be several times too narrow, though the only one that we could set against measurement was too wide."]}, "run_times": {"this_property": ["Our DFT code, r²SCAN+U single point, 55 runs (spin-polarised): from 24 s (24 atoms, 240 k-points) to 2.9 min (48 atoms, 120 k-points) on 16 vCPUs, summing to 80 min.", "Our DFT code, PBEsol+U single point, 4 runs (24 atoms, spin-polarised): from 9 s (16 k-points, light settings) to 17 s (32 k-points) on 4 vCPUs (AMD EPYC), summing to 54 s.", "Our DFT code, PBEsol+U single point (24 atoms, 128 k-points, spin-polarised): 16 s on 16 vCPUs (AMD EPYC).", "Our DFT code, PBEsol+U search for the lowest filling of the orbitals, 2 runs (24 atoms, 16 k-points, spin-polarised, light settings): 8 to 13 s each on 4 vCPUs (AMD EPYC).", "Our DFT code, PBEsol+U relaxation (24 atoms, 72 k-points, spin-polarised, 5 steps): 17 s on 16 vCPUs (AMD EPYC).", "Our DFT code, PBEsol+U single point with band energies, 3 runs (24 atoms, 128 k-points, spin-polarised): from 12 s (bands at 11 k-points) to 25 s (bands at 98 k-points) on 16 vCPUs (AMD EPYC), summing to 52 s.", "Our DFT code, PBEsol+U DFPT permittivity and Born charges with their ground state (24 atoms, 128 k-points, further k-points of its own for the field's response, spin-polarised): 62 s on 16 vCPUs (AMD EPYC).", "phonopy, phonon spectrum and thermal properties from given force constants (12 atoms): 3 s on 4 vCPUs (AMD EPYC).", "phonopy, phonon density of states from given force constants (12 atoms): 2 s on 4 vCPUs (AMD EPYC).", "Together these used 22 vCPU-hours."]}}